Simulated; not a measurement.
{"formula": "NaSc(SeO3)2", "space_group": "Pnma", "property": "the gap in a hybrid that is tuned to an exact condition in this crystal", "method": {"name": "an optimally tuned hybrid, starting from the crystal as relaxed in r²SCAN", "program": "Our DFT code; Quantum ESPRESSO 7.5 and the patched development version 8.0dev_s227 for the tuning; Wannier90 4.0.3", "run_in": "an optimally tuned hybrid with spin–orbit coupling", "in_general": "It is a PBE-based variant of Wing et al.'s hybrid (arXiv:2012.03278). Exact exchange has a share 1/ε∞ at long range. At short range it is tuned until removing an electron from a valence Wannier function costs its level's depth. Elements beyond Ni bring spin–orbit coupling. On 16 simple solids' measured cells, ours missed measured gaps by 0.13 eV on average, 0.4 at worst, allowing for omitted zero-point motion. Quantum ESPRESSO gives the energies, Wannier90 the function, pydefect the images' term and our DFT code the bands. Our own scripts find the share and the function's level and spread, and take spin–orbit coupling and off-mesh edges from a simpler hybrid.", "caveats": ["With r²SCAN's permittivity in place of a hybrid's, this version's gaps lay 0.1 eV under the published method's on average in 16 solids, and 0.3 eV under at most."]}, "notes": ["The crystal as relaxed in r²SCAN was calculated, with no atom moved, in a hybrid based on PBE whose share of exact exchange changes smoothly with the distance between electrons, from one value to another, and is half-way at 1.3 Å. That distance, set by a range parameter of 0.2 per bohr, is held fixed. Quantum ESPRESSO and Wannier90 tuned the share, and our DFT code gave the bands.", "The share at short range was tuned on a Wannier function of the topmost isolated valence bands (12 per formula unit), the one whose mean level was highest in a first trial. Its centre is at O, and its spread is 2.19 Å².", "This is the gap of a rigid lattice. Zero-point motion narrows MgO's by 0.5 eV and LiF's by 1.2 (Miglio et al., arXiv:2011.12765; Engel et al., arXiv:2205.04265)."], "structure": {"cell": {"a": 12.793, "b": 5.497, "c": 8.149}, "sites": [["Na", "4c", 0.1073, 0.25, 0.0129], ["Sc", "4c", 0.4008, 0.25, 0.2008], ["Se", "4c", 0.2081, 0.25, 0.4952], ["Se", "4c", 0.4293, 0.25, 0.7826], ["O", "4c", 0.336, 0.25, 0.4383], ["O", "4c", 0.476, 0.25, 0.9766], ["O", "8d", 0.0037, 0.5131, 0.1974], ["O", "8d", 0.2102, 0.0079, 0.625]], "relaxed_in": "r²SCAN", "starting_structure": "a measured one from the Crystallography Open Database"}, "values": {"band_gap_by_the_optimally_tuned_hybrid_in_eV": 6.52, "excess_of_the_least_direct_gap_over_the_band_gap_by_the_optimally_tuned_hybrid_in_eV": 0.05, "tuned_share_of_exact_exchange_at_short_range_in_%": 28.2, "spread_of_the_Wannier_function_that_it's_tuned_on_in_Å²": 2.19}, "notes_on_the_results": {"notes": ["At long range the share is 30.4%, the inverse of the electronic permittivity, which by perturbation theory in r²SCAN is 3.29, the mean of the principal values 3.10, 3.23 and 3.52.", "In exact theory, taking an electron out of the highest filled level costs just that level's depth. A solid's bands are too spread out to show whether a hybrid obeys this, so it is asked of the function. In a cell of 80 atoms, with 0.57 eV added for the hole's periodic images, taking the electron out cost 0.08 eV more than the depth at a share of 26%, and 0.13 eV less than the depth at a share of 32%. A straight line through those gives the tuned share, 28.2%. An error of a tenth in the images' term would move that by 1.6 points.", "Band gap in the tuned hybrid, with spin–orbit coupling: 6.52 eV, indirect, from Γ to the zone-boundary point k = (0, 0, 0.5). The least direct gap is 6.57 eV, at Γ. Without the coupling the band gap is the same. The change that the coupling makes was found on a coarser k-mesh. Here k is in the reciprocal axes of the conventional cell."]}, "run_times": {"this_calculation": ["Our DFT code, r²SCAN DFPT permittivity and Born charges with their ground state (40 atoms, 24 k-points, further k-points of its own for the field's response): 27 s on 16 vCPUs (AMD EPYC).", "pydefect, image-charge correction: 2 s on 4 vCPUs (AMD EPYC).", "Our DFT code, PBE-based global hybrid single point with band energies (40 atoms, 18 k-points, bands at 6 k-points): 8.7 min on 32 vCPUs (Intel Xeon).", "Our DFT code, PBE-based global hybrid single point with band energies (40 atoms, 8 k-points, bands at 4 k-points): 2.9 min on 16 vCPUs (AMD EPYC).", "Our DFT code, range-separated hybrid single point (40 atoms, 18 k-points): 3.1 min on 32 vCPUs (Intel Xeon).", "Our DFT code, range-separated hybrid single point (40 atoms, 8 k-points): 1.9 min on 16 vCPUs (AMD EPYC).", "Our DFT code, r²SCAN+SOC single point with band energies (40 atoms, 12 k-points, with a search for the band edges over many further k-points): 20 s on 16 vCPUs (AMD EPYC).", "Our DFT code, PBE-based global hybrid+SOC single point (40 atoms, 8 k-points): 13 min on 32 vCPUs (Intel Xeon)."]}}